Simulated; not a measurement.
{"formula": "Cu13Ga2", "space_group": "P-1", "property": "electric field gradients and quadrupole couplings", "method": {"name": "r²SCAN", "program": "dft", "known_error": "In our tests on 74 crystals, 83 quadrupole couplings of various elements lay typically 10% from the measured ones, and within 25% four times in five, though small ones can be far off."}, "caution": "Some of these results are doubtful; see the notes after them.", "structure": {"cell": {"a": 4.426, "b": 6.281, "c": 6.784, "alpha": 108.59, "beta": 96.23, "gamma": 89.6}, "sites": [["Cu", "1a", 0, 0, 0], ["Cu", "2i", 0.1366, 0.2668, 0.801], ["Cu", "2i", 0.2013, 0.4033, 0.195], ["Cu", "2i", 0.2701, 0.5327, 0.6028], ["Cu", "2i", 0.3342, 0.6661, 0.0011], ["Cu", "2i", 0.3943, 0.7987, 0.4], ["Cu", "2i", 0.4664, 0.9338, 0.8039], ["Ga", "2i", 0.073, 0.1417, 0.3947]], "relaxed_in": "r²SCAN", "starting_structure": "a calculated one from the Alexandria database"}, "values": {"sites": null}, "ground_state": {"method": "r²SCAN", "program": "dft", "energy_above_hull_meV_per_atom": 13, "magnetic_order": "none"}, "notes_on_the_results": {"notes": ["The gradients are for atoms at rest. Vzz is the tensor's principal value of largest size, in 10²¹ V/m², and η its asymmetry. C_Q is the size of eQVzz/h, for ⁶³Cu, which has spin 3/2 and Q = −220 mb (Stone, IAEA, INDC(NDS)-0833, 2021). A site's number counts its element's sites in the structure's order. None is given as a value, since a gradient at Cu didn't settle.", "At Cu1, Vzz = +2.00 towards a neighbouring Ga and η = 0.67, so ⁶³Cu has C_Q = 10.6 MHz and its NQR line at 5.69 MHz.", "At Cu2, Vzz = +1.31 at 31° to its shortest bond (to Cu) and η = 0.67, so ⁶³Cu has C_Q = 6.95 MHz and its NQR line at 3.72 MHz. A coarser mesh of k-points changes it by 6%.", "At Cu3, Vzz = +1.04 along its bonds to Cu and Ga and η = 0.20, so ⁶³Cu has C_Q = 5.52 MHz and its NQR line at 2.78 MHz. A coarser mesh of k-points changes it by 7%.", "At Cu4, Vzz = +1.18 at 24° to its shortest bond (to Ga) and η = 0.40, so ⁶³Cu has C_Q = 6.26 MHz and its NQR line at 3.21 MHz. A coarser mesh of k-points changes it by 8%.", "The gradient at Cu5 didn't settle, since its Vzz of about −0.11 changes by 0.07 on a coarser mesh of k-points.", "At Cu6, Vzz = +1.18 at 88° to its shortest bond (to Cu) and η = 0.27, so ⁶³Cu has C_Q = 6.29 MHz and its NQR line at 3.18 MHz. A coarser mesh of k-points changes it by 8%.", "At Cu7, Vzz = +1.12 at 86° to its shortest bond (to Cu) and η = 0.22, so ⁶³Cu has C_Q = 5.97 MHz and its NQR line at 3.01 MHz.", "By Löwdin's projections, Cu1's d orbitals hold 9.77 electrons, and dxy + dx²−y² − (dxz + dyz)/2 − dz² is +0.04, with z along the axis of Vzz; Cu2's d orbitals hold 9.78 electrons, and dxy + dx²−y² − (dxz + dyz)/2 − dz² is +0.02, with z along the axis of Vzz; Cu6's d orbitals hold 9.77 electrons, and dxy + dx²−y² − (dxz + dyz)/2 − dz² is +0.03, with z along the axis of Vzz. These counts move charge from anions to cations, so they compare only between sites with like neighbours, and to about 0.03 electron. A positive imbalance makes Vzz more positive, but uneven p orbitals, which aren't counted, often outweigh it.", "Vzz at other sites: Ga +1.89.", "At another element's site that isn't called unsure, a coarser mesh of k-points may change the gradient by up to a quarter, or by 0.04 × 10²¹ V/m² where it is small."]}, "run_times": {"this_property": ["r²SCAN single point with electric field gradients, 2 runs (15 atoms): 39 s (528 k-points) and 3.0 min (1,200 k-points) on 16 vCPUs (Intel Xeon).", "r²SCAN single point (15 atoms, 528 k-points): 1.8 min on 16 vCPUs (Intel Xeon).", "Together these used 87 vCPU-minutes."]}}